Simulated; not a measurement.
{"fragment": "SiI2", "formula": "SiI2", "face": "Ti₅Si₃(0001)", "about": "Part of a network of reactions for the thermal atomic layer deposition of Ti5Si3 on itself. The slab was cut from the crystal at rev-vdW-DF2's lattice (a = 7.444, c = 5.105 Å), and is 7.7 Å thick, with its lowest 53% of atoms held and Si and Ti outermost. In rev-vdW-DF2 it had the lowest surface energy of 13 endings of 3 low-index faces that aren't polar, each in its smallest cell, at chemical potentials midway between those of the film's equilibria with its two neighbouring solids. It's a magnet in rev-vdW-DF2, with up to 0.3 μB on an atom, and the learned potentials that proposed its structures take no spin. In rev-vdW-DF2's tests of this slab with Cl, CO and an adatom, a finer k-mesh than the energies' moved an energy of adsorption by up to 0.005 eV (0.2%), and more held layers by 0.08 eV (3.8%), where the percentages are of those energies' mean size. The moments lie in the slab's held underside, and the calculated crystal has none. They vary by a few μB a cell with the method and the k-mesh, at little cost in energy. r²SCAN+rVV10 would make the clean slab a stronger magnet, and 10 meV an atom lower than without spin, but that state isn't used.", "method": "Plane-wave PAW DFT. rev-vdW-DF2 made the structures and vibrations, from starts that learned potentials proposed, and r²SCAN+rVV10, optB88-vdW and RPBE are single points on those structures. optB88-vdW is close kin to rev-vdW-DF2, so their agreement shows little, and RPBE has no dispersion, so it binds large fragments too weakly. A star marks what is adsorbed. Each fragment is alone in its cell on a clean face, where a film that grows is crowded and rough. Energies are electronic, with no zero-point energy unless they say so. The slab is Ti54Si36, with its lowest 48 atoms held, in a cell of 1.44 nm² by 22.5 Å, with a dipole correction. Its k-mesh is 2×2 shifted for structures and 3×3 shifted for energies, which are extrapolated from a Gaussian smearing of 0.2 eV. Each energy had a search for lower electronic states. rev-vdW-DF2's also tested for a magnet, and the other methods have spin only where it found one. Free molecules and solids were relaxed in rev-vdW-DF2 too, in cells and meshes of their own, and each method has one cutoff for them and the slab. Atoms count as bonded within 1.22 times the sum of their covalent radii plus 0.1 Å, and hollows of different stacking aren't told apart. Wavenumbers are with the slab held still, so by the reduced mass the stretch of a bond to one of its atoms is too low, by up to about half where that atom is much the lighter.", "search": "The learned potential PET-MAD relaxed 112 starts, which were made by docking it at random sites. It then tried 64 changes to the lowest. Another learned potential relaxed 144 more starts. DFT relaxed 2 of the proposed structures.", "known_errors": ["Against 9 binding energies of H, O and small molecules on Ru, Rh and Ir, derived from measurements, the mean absolute error was 0.33 eV (29% of the mean size) in rev-vdW-DF2, 0.49 (43%) in r²SCAN+rVV10, 0.33 (29%) in optB88-vdW and 0.29 (25%) in RPBE. In rev-vdW-DF2, all of them were too strong. RPBE's error is mostly that of NH₃ and two alkanes, which it binds too weakly or not at all. In rev-vdW-DF2, 7 differences between them of over 0.2 eV (0.61 on average) were 25% off, and 100% had the right sign. So rev-vdW-DF2 missed our pass mark (0.2 eV and 25%, with differences under 50% off and 85% right in sign). Trends between faces are barely tested. No measured case had a halogen, a precursor or a large ligand, or was on Mo or a compound.", "A random 75 early fragments were searched again, about three times as hard and from another seed. In rev-vdW-DF2 that found a state over 0.1 eV lower (3% of a mean formation energy) in 6 of them, by at most 0.8 eV. The larger ones among them had had about 50 to 65 starts on PET-MAD, where later ones have 112."], "first_starts_that_became_something_else_on_PET-MAD": {"2 I* + Si*": 61, "SiI* + I*": 23}, "adsorption_energy_eV": {"reaction": "SiI2(g) → SiI2*", "rev-vdW-DF2": -3.95, "r²SCAN+rVV10": -4.24, "optB88-vdW": -3.88, "RPBE": -2.8, "range": "1.44 eV, 39% of their mean size (0.36 eV without RPBE)", "signs": "agree"}, "formation_energy_eV": {"reaction": "2 HI(g) + SiH4(g) → SiI2* + 3 H2(g)", "rev-vdW-DF2": -4.04, "r²SCAN+rVV10": -4.06, "optB88-vdW": -4.0, "RPBE": -2.83, "range": "1.23 eV, 33% of their mean size (0.06 eV without RPBE)", "signs": "agree"}, "desorption": {"about": "Whole, by detailed balance with an ideal gas, assuming that every collision sticks with no barrier, on 15 sites a nm². It may react sooner. The adsorbate's atoms vibrate harmonically on a rigid slab, with imaginary modes and those under 50 cm⁻¹ raised to that, which understates the entropy of what is loosely bound.", "°C": [200, 300, 400], "rev-vdW-DF2_zero_point_change_on_adsorbing_eV": 0.03, "free_energy_of_adsorption_at_10_Pa_eV": {"rev-vdW-DF2": [-2.57, -2.3, -2.03], "r²SCAN+rVV10": [-2.86, -2.59, -2.32], "optB88-vdW": [-2.5, -2.23, -1.96], "RPBE": [-1.42, -1.14, -0.87]}, "log10_rate_constant_per_s": {"rev-vdW-DF2": [-23.7, -16.5, -11.6], "r²SCAN+rVV10": [-26.8, -19.1, -13.8], "optB88-vdW": [-22.9, -15.9, -11.0], "RPBE": [-11.4, -6.4, -2.9], "range": [15.4, 12.7, 10.9], "range_without_RPBE": [3.9, 3.2, 2.8]}}, "in_rev-vdW-DF2": {"bonded": "I to 1 Ti (×2); Si to 3 Ti", "bonds_to_the_slab_Å": {"I1–Ti(s)": [2.85], "Si2–Ti(s)": [2.42, 2.79, 2.79], "I3–Ti(s)": [2.85]}, "own_bonds_Å": {"I1–Si2": 2.63, "Si2–I3": 2.63}, "bader_charge_e": -0.93, "bader_charges_e": {"I1": -0.43, "Si2": -0.07, "I3": -0.43}, "work_function_eV": {"clean": 4.54, "with_it": 4.69}, "d_band_centre_of_the_bonded_atoms_when_clean_eV": 0.95, "moment_of_the_cell_μB": {"clean": 2.07, "with_it": 2.06}, "largest_move_of_a_slab_atom_Å": 0.16, "wavenumbers_cm-1": "38 45 59 78 94 105 182 226 330", "structure_Å": "I1 0.00 0.00 2.78; Si2 -2.22 -0.98 1.77; I3 -1.96 -3.39 2.78; Ti(s) -0.23 -0.28 -0.05; Ti(s) -1.83 -3.05 -0.05; Ti(s) -3.47 -0.25 -0.18"}, "doubts": ["Some of these results are doubtful; see the notes after them."], "notes_on_the_results": {"doubts": ["It has no spin in r²SCAN+rVV10, which would make the slab a stronger magnet. Its energy includes rev-vdW-DF2's change with spin less the clean slab's, of -0.01 eV.", "It had the program's warning on its electronic state: unconfirmed state.", "In DFT 1 of its 2 starts didn't stay whole, and the lowest of those became 2 I* + Si*, so this minimum may be a high and short-lived one, whose energy is no guide to how strongly the face binds it."]}, "run_times": ["a search for a fragment's poses with the learned potential PET-MAD (93 atoms): 549 s on 16 vCPUs (AMD EPYC).", "relaxations with a learned potential, and not DFT (93 atoms): 19 s on one shared H100.", "rev-vdW-DF2 relaxation of a slab, 3 runs (90 to 93 atoms): 360 to 1,508 s each on 16 vCPUs (AMD EPYC, Intel Xeon).", "rev-vdW-DF2 single point on a slab, with a search for lower electronic states, 5 runs (90 to 93 atoms): 64 to 2,087 s each on 16 vCPUs (AMD EPYC, Intel Xeon).", "r²SCAN+rVV10 single point on a slab, with a search for lower electronic states, 2 runs (90 to 93 atoms): 187 to 359 s each on 16 vCPUs (AMD EPYC, Intel Xeon).", "optB88-vdW single point on a slab, with a search for lower electronic states, 2 runs (90 to 93 atoms): 1,157 to 1,603 s each on 16 vCPUs (AMD EPYC, Intel Xeon).", "RPBE single point on a slab, with a search for lower electronic states, 2 runs (90 to 93 atoms): 799 to 1,102 s each on 16 vCPUs (AMD EPYC).", "rev-vdW-DF2 force constants of an adsorbate by finite differences in the DFT code (93 atoms): 1,932 s on 16 vCPUs (Intel Xeon)."]}